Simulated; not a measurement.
{"formula": "Eu2Mo3O10(SeO3)2·H2O", "space_group": "P2_1/m", "property": "a calculation that gave no result", "of": {"calculation": "a Mössbauer calculation", "settings": {"element": "Eu"}}, "method": {"name": "a Mössbauer calculation, for the crystal as relaxed in r²SCAN", "program": "dft"}, "notes": ["The remaining notes are on the crystal's structure and ground state.", "r²SCAN can make the volume of a compound of divalent Eu 5% too small. It also binds trivalent Eu too weakly, by about 0.6 eV for each Eu atom beyond its usual error, in our test against measurement.", "r²SCAN can choose the wrong magnetic order in a metal."], "caution": "The crystal's structure or ground state is in some doubt; see the notes after the results.", "structure": {"cell": {"a": 6.867, "b": 7.263, "c": 14.278, "beta": 99.62}, "sites": [["Eu", "2e", 0.1233, 0.25, 0.0417], ["Eu", "2e", 0.7483, 0.25, 0.6205], ["Mo", "2e", 0.6384, 0.25, 0.1687], ["Mo", "4f", 0.2828, 0.0046, 0.639], ["H", "4f", 0.2533, 0.1442, 0.853], ["Se", "2e", 0.2591, 0.25, 0.3117], ["Se", "2e", 0.7069, 0.25, 0.8856], ["O", "2e", 0.2037, 0.25, 0.8846], ["O", "2e", 0.3123, 0.25, 0.2004], ["O", "2e", 0.3944, 0.25, 0.6345], ["O", "2e", 0.488, 0.25, 0.0576], ["O", "2e", 0.7332, 0.25, 0.3238], ["O", "2e", 0.78, 0.25, 0.7793], ["O", "2e", 0.8774, 0.25, 0.142], ["O", "4f", 0.0459, 0.0707, 0.6489], ["O", "4f", 0.1549, 0.5747, 0.0552], ["O", "4f", 0.2563, 0.561, 0.5207], ["O", "4f", 0.3736, 0.5075, 0.7859], ["O", "4f", 0.3945, 0.0628, 0.3583]], "relaxed_in": "r²SCAN", "starting_structure": "a measured one from the Crystallography Open Database"}, "ground_state": {"method": "r²SCAN", "program": "dft", "energy_above_hull_meV_per_atom": 0, "magnetic_order": "ferromagnetic", "kind_of_order_is_decided_in_this_method": false}, "notes_on_the_results": {"notes": ["It was stopped before it finished.", "The remaining notes are on the crystal's structure and ground state.", "Its Eu has a moment of about 6 μB, which marks it as trivalent, or nearly so. The real trivalent ion has no moment in its ground state, since its orbital moment, which is left out here, cancels its spin. r²SCAN also puts its one empty majority-spin 4f level at or just above the Fermi level, which closes any real gap or makes it far too narrow.", "The magnetic order is undecided, since the lowest states are too close to rank with confidence.", "A distortion to a lower symmetry strains the crystal by up to 0.3% and shifts atoms by up to 0.06 Å, which is averaged out in the structure that is given.", "The ground state's Fermi level lies about 0.3 eV below a gap of about 1.6 eV, with 4 holes between them for every 52 atoms. r²SCAN puts europium's filled 4f states too high, which often closes a gap, and then makes its magnetic order unreliable. In that functional the crystal's electrons nearly fill whole bands, so the real one may well be a semiconductor."]}, "run_times": {"this_calculation": ["r²SCAN single point with electric field gradients (104 atoms, 80 k-points, spin-polarised): 92 min on 32 vCPUs (Intel Xeon).", "r²SCAN single point with electric field gradients, unfinished (104 atoms, 40 k-points, spin-polarised): 5.0 h on 16 vCPUs (Intel Xeon).", "Together these used 129 vCPU-hours."]}}